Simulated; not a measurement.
{"formula": "RbScCl4", "space_group": "Pbcn", "property": "spin–orbit splittings at the band edges", "method": {"name": "r²SCAN with spin–orbit coupling", "program": "dft", "known_error": "In our tests on 11 semiconductors with no atom heavier than tellurium, r²SCAN's split-off energies were typically 5% under the measured ones (in Carrier and Wei, arXiv:cond-mat/0403409), while its gaps are usually too narrow, and its spin splittings have had only one test against measurement (Sakano et al., arXiv:1205.3005)."}, "notes": ["The bands, and so the gap, were made self-consistent with spin–orbit coupling, with no atom moved.", "The crystal has an inversion, which with time reversal keeps every level twofold, so no band's spins are split.", "Coordinates of k are in the reciprocal axes of the conventional cell.", "The remaining notes are on the crystal's structure and ground state.", "The gap of a halide in r²SCAN+rVV10 is typically 25 to 35% too narrow, by our tests."], "structure": {"cell": {"a": 7.251, "b": 16.755, "c": 6.404}, "sites": [["Rb", "4c", 0, 0.1703, 0.25], ["Sc", "4c", 0, 0.4338, 0.25], ["Cl", "8d", 0.189, 0.4546, 0.5752], ["Cl", "8d", 0.2171, 0.3351, 0.1349]], "relaxed_in": "r²SCAN+rVV10", "starting_structure": "a guess, made by putting other elements into another crystal's structure, and relaxing or resizing it with learned potentials"}, "values": {"r²SCAN_gap_without_the_coupling_eV": 4.47, "r²SCAN_gap_with_the_coupling_eV": 4.46, "valence_top_at": "zone-boundary point k = (0, 0.5, 0)", "conduction_bottom_at": "Γ", "valence_spin_splitting_meV": 0, "valence_spin_splitting_coefficient_α_eV_Å": 0, "conduction_spin_splitting_meV": 0, "conduction_spin_splitting_coefficient_α_eV_Å": 0}, "ground_state": {"method": "r²SCAN+rVV10", "program": "dft", "energy_above_hull_meV_per_atom": 39, "magnetic_order": "none"}, "notes_on_the_results": {"notes": ["Without the coupling, neither edge is a threefold level that lies clear of the other bands, so no split-off energy is given."]}, "run_times": {"this_property": ["r²SCAN single point (24 atoms, 12 k-points): 22 s on 4 vCPUs (Intel Xeon).", "r²SCAN single point (24 atoms, 60 k-points): 10 s on 16 vCPUs (Intel Xeon).", "r²SCAN single point with band energies (24 atoms, 12 k-points, bands at 36 k-points): 18 s on 16 vCPUs (Intel Xeon).", "r²SCAN single point with band energies (24 atoms, 12 k-points, bands at 8 k-points): 34 s on 4 vCPUs (Intel Xeon).", "r²SCAN+SOC single point with band energies (24 atoms, 12 k-points, with a search for the band edges over many further k-points): 31 s on 16 vCPUs (Intel Xeon).", "Together these used 19 vCPU-minutes."]}}